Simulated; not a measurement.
{"formula": "CuMn4AlSe8", "space_group": "F-43m", "property": "electric field gradients and quadrupole couplings", "method": {"name": "r²SCAN", "program": "dft", "known_error": "In our tests on 74 crystals, none a known magnet or with a U, 83 quadrupole couplings lay typically 10% from the measured ones, but small ones can be far off, and in four salts with nearly degenerate d orbitals Fe's Mössbauer splittings were mostly 1.6 to 3 times too large."}, "notes": ["The gradients are for atoms at rest. Vzz is the tensor's principal value of largest size. A coupling is the size of eQVzz/h, for the isotope's tabulated quadrupole moment Q (Stone, IAEA, INDC(NDS)-0833, 2021). A site's number counts its element's sites in the structure's order.", "The gradients are those of the magnetic state, whose order, uneven filling of the orbitals or slight distortion can give a site a gradient or an asymmetry that the structure's symmetry forbids. Where it makes a site's atoms differ, the largest is given. An NQR line leaves out the hyperfine field of that order, which would split it.", "The remaining notes are on the crystal's structure and ground state.", "Without a U, r²SCAN can turn an insulating sulfide or selenide with moments into a metal, as r²SCAN did GaV₄S₈ in our tests, though most such metals had no gap in HSE06 either.", "r²SCAN can give a metal moments that are too large, or that the real one lacks, and can choose the wrong order."], "caution": "Some of these results are doubtful; see the notes after them.", "structure": {"cell": {"a": 10.606}, "sites": [["Cu", "4a", 0, 0, 0], ["Mn", "16e", 0.6289, 0.6289, 0.6289], ["Al", "4c", 0.25, 0.25, 0.25], ["Se", "16e", 0.3814, 0.3814, 0.3814], ["Se", "16e", 0.8701, 0.8701, 0.8701]], "relaxed_in": "r²SCAN", "starting_structure": "a calculated one, made by putting other elements into a structure from the Materials Project or the Crystallography Open Database and relaxing it with the learned potential PET-OMat"}, "values": {"sites": {"Cu": {"Vzz_1e21_V_per_m2": 0.0}, "Mn": {"Vzz_1e21_V_per_m2": 0.54, "asymmetry": 0.0, "Vzz_axis": "along ⟨111⟩", "isotope": "55Mn", "quadrupole_coupling_size_MHz": 4.32, "highest_NQR_line_MHz": 1.3}, "Al": {"Vzz_1e21_V_per_m2": 0.0}, "Se1": {"Vzz_1e21_V_per_m2": 8.65, "asymmetry": 0.0}, "Se2": {"Vzz_1e21_V_per_m2": 4.14, "asymmetry": 0.0}}}, "ground_state": {"method": "r²SCAN", "program": "dft", "energy_above_hull_meV_per_atom": 24, "magnetic_order": "ferromagnetic"}, "notes_on_the_results": {"notes": ["Among the atoms of Mn, Vzz lies along 4 different directions.", "By Löwdin's projections, Mn's d orbitals hold 5.35 electrons, and dxy + dx²−y² − (dxz + dyz)/2 − dz² is +0.01, with z along the axis of Vzz. These counts move charge from anions to cations, so they compare only between sites with like neighbours, and to about 0.03 electron. A positive imbalance makes Vzz more positive, but uneven p orbitals, which aren't counted, often outweigh it.", "At Se1 and Se2, a coarser mesh of k-points may change the gradient by up to a quarter, or by 0.04 × 10²¹ V/m² where it is small.", "The remaining notes are on the crystal's structure and ground state.", "The Mn ions lie on a symmetry axis and, by a rough count from the net moment, may have their d level partly filled, and no run started from a Jahn–Teller distortion that alternates from ion to ion. So r²SCAN could have missed a gap that needs such a distortion, or an order of the orbitals or charges."]}, "run_times": {"this_property": ["r²SCAN single point with electric field gradients, 2 runs (14 atoms, spin-polarised): 33 s (7×7×7 k-mesh) and 49 s (9×9×9 k-mesh) on 16 vCPUs (AMD EPYC).", "r²SCAN single point (14 atoms, 7×7×7 k-mesh, spin-polarised): 44 s on 16 vCPUs (AMD EPYC).", "Together these used 34 vCPU-minutes."]}}